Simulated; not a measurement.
{"formula": "Na4LiPa3S8", "space_group": "R-3m", "property": "orbital make-up of the electronic states", "method": {"name": "r²SCAN, with Löwdin's projections of the states", "program": "our DFT code", "known_error": "In our tests on 61 crystals, our DFT code and VASP agreed within 0.05 eV on a centre and 1 point on a share nine times in ten, but another choice of orbitals often changes a share by 10 to 60% of itself, and typically moves a centre by 0.1 eV, or by 0.3 for an early metal's d and 0.7 for a metal's p."}, "notes": ["Our DFT code projects the states on free atoms' orbitals, made orthogonal by Löwdin's method, and our own script averages over energy, so counts and shares are approximate.", "A shell's centre is the mean energy of the middle 80% of its filled states, over all its element's atoms, and its marks are the means around their 10% and 90% points. Its count includes its share of the bonds, so a formally empty shell has one too.", "Energies are from the Fermi level, and states are counted down to −12 eV, or −17 for Pa 6d and S 3p. A shell may have gaps between its marks, so its centre is a mean and needn't be a level. Weight in a distant band can pull a mark far out, and the centre too.", "In reality the 5f states of Pa are much changed by spin–orbit coupling and by correlation, which are left out, so their figures are only a rough guide.", "Densities of states are of both spins, and are converged to about 5%, except beside narrow peaks and in dips. Those at the Fermi level are averaged over about 0.1 eV, so beside a steep edge they take in its tail.", "The rest of the states lies in shells that aren't named, such as most elements' outer s, or in no orbital, as between the atoms. Most metals' empty p shells aren't projected on, so their neighbours' counts and shares take in part of that weight.", "The d shell of Pa is wide enough to take in part of the neighbours' states, so its weight in the filled states and at the Fermi level can be too high.", "The remaining notes are on the crystal's structure and ground state.", "Few compounds of Pa have been made, so a missing competing phase is likelier than usual.", "A partly filled 5f shell has several states in r²SCAN, and a calculation can end in one that is up to 0.1 eV per atom above the lowest, with another gap and another ranking of the magnetic orders.", "r²SCAN puts the filled 5f levels of protactinium too high and the empty ones too low, which can close a gap, and then makes its magnetic order unreliable.", "r²SCAN can give a metal moments that are too large, or that the real one lacks, and can choose the wrong order."], "caution": "The crystal's structure or ground state is in some doubt; see the notes after the results.", "structure": {"cell": {"a": 7.968, "c": 19.954}, "sites": [["Na", "3a", 0, 0, 0], ["Na", "9e", 0.5, 0, 0], ["Li", "3b", 0, 0, 0.5], ["Pa", "9d", 0.5, 0, 0.5], ["S", "6c", 0, 0, 0.2445], ["S", "18h", 0.1643, 0.8357, 0.0903]], "relaxed_in": "r²SCAN", "starting_structure": "a calculated one from the Alexandria database"}, "values": {"filled_shells": {"Pa 6d": {"electrons_per_atom": 2.4, "centre_eV": null, "lower_mark_eV": null, "upper_mark_eV": -2.2}, "Pa 5f": {"electrons_per_atom": 1.8, "centre_eV": -1.37, "lower_mark_eV": -3.9, "upper_mark_eV": -0.1}, "S 3p": {"electrons_per_atom": 4.7, "centre_eV": -3.86, "lower_mark_eV": -5.1, "upper_mark_eV": -2.9}}, "states_at_the_fermi_level_per_eV_per_atom": 0.39, "mean_states_per_eV_per_atom_in_ranges_from_the_fermi_level": {"−1.5 to 0 eV": 0.17, "−0.3 to 0 eV": 0.66, "0 to 0.3 eV": 0.29, "0 to 1.5 eV": 1.17}, "shares_at_the_fermi_level_percent": {"Pa 5f": 60, "Pa 6d": 29, "S 3p": 7, "the rest": 4}, "states_at_the_fermi_level_per_eV_per_atom_of_its_element": {"Pa 6d": 0.6, "Pa 5f": 1.27, "S 3p": 0.053}}, "ground_state": {"method": "r²SCAN", "program": "our DFT code", "energy_above_hull_meV_per_atom": 39, "magnetic_order": "ferromagnetic"}, "notes_on_the_results": {"notes": ["Part of Pa 6d lies far down, among the s bands, which pull its lower mark down to −13.6 eV, and can pull its centre too, which comes out at −5.60 eV, so neither is given as a value.", "Within 1.5 eV of the Fermi level the density of states, per eV and atom and averaged over about 0.1 eV, is highest (2.62) at +1.30 eV. Unaveraged, it is under 0.002, as in a gap or a very light band, from about −2.48 to −0.33 eV.", "The remaining notes are on the crystal's structure and ground state.", "The ground state's moments on protactinium are the spins alone, without the orbital moments that spin–orbit coupling brings. The real moments on protactinium, and their order, may be quite different, or they may vanish."]}, "run_times": {"this_property": ["Our DFT code, r²SCAN single point with density of states (16 atoms, 6×6×6 k-mesh, 10×10×10 k-mesh for the density of states, spin-polarised): 84 s on 16 vCPUs (Intel Xeon)."]}}